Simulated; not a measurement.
{"formula": "Ba2PtZrO6", "space_group": "Fm-3m", "property": "refractive index and optical absorption", "method": {"name": "r²SCAN by independent particles, moved to HSE06's gap, without excitons, local fields, phonons or spin–orbit coupling", "program": "dft", "known_error": "In our tests on 54 crystals with direct gaps over 1.2 eV, it missed the refractive index measured below the gap by 3% on average, while Abbe numbers were about a quarter too high, and absorption near the edge was often only half the measured."}, "notes": ["If p, d or f levels of Pt form a band edge, spin–orbit coupling mixes them, which can brighten a weak or forbidden transition, though not one that parity forbids.", "If this gap lies between the filled and the empty d levels of Pt, excitations within that shell can absorb light far below it.", "The onsets share the error of HSE06's gap. We have no test on such crystals, and in our tests on nine compounds of Pd, Pt or Ir without moments, none an oxide, fluoride or chloride, HSE06 missed the measured gap by 0.3 eV on average, either way.", "The remaining notes are on the crystal's structure and ground state.", "In our tests on compounds of Rh, Ir, Pd, Pt or Au with oxygen or a halogen, the gap in r²SCAN was typically 30 to 50% narrower than HSE06's, which may itself be too wide.", "With spin–orbit coupling a gap in r²SCAN is usually too narrow, so it needn't be nearer the real one than the gap without."], "caution": "Some of these results are doubtful; see the notes after them.", "structure": {"cell": {"a": 8.211}, "sites": [["Ba", "8c", 0.25, 0.25, 0.25], ["Pt", "4a", 0, 0, 0], ["Zr", "4b", 0.5, 0.5, 0.5], ["O", "24e", 0.2464, 0, 0]], "relaxed_in": "r²SCAN", "starting_structure": "a calculated one from the Alexandria database"}, "values": {"refractive_index_at_long_wavelengths": 2.22, "electronic_permittivity": 4.92, "refractive_index_at_589_nm": 2.28, "abbe_number": 26, "onset_of_direct_absorption_at_1_per_μm_eV": 3.77, "onset_above_band_gap_eV": 0.45, "onset_of_direct_absorption_at_10_per_μm_eV": 4.52, "direct_absorption_at_589_nm_per_μm": 0, "efficiency_of_an_ideal_solar_cell_0.5_μm_thick_by_direct_absorption_percent": 0.7}, "ground_state": {"method": "r²SCAN", "program": "dft", "energy_above_hull_meV_per_atom": 0, "magnetic_order": "none"}, "notes_on_the_results": {"notes": ["Every transition is moved up by 1.31 eV, which makes the least direct gap 3.32 eV, as in HSE06. That is also its band gap.", "The transition across r²SCAN's least direct gap, at X, is forbidden or nearly so: its Kane energy 2|p|²/m is under 0.01 eV. The first transition at that point whose mean Kane energy is 1 eV or more lies 1.77 eV higher.", "Direct absorption that is under 1 per μm, but can still matter in a thick piece, begins at the least direct gap of 3.32 eV.", "Up to 10 eV, the mean ε₂, smoothed, has peaks of 9.7 at 6.4 eV and 7.4 at 7.4 eV.", "Spin–orbit coupling, which is left out, narrows the least direct gap by 0.09 eV, and may move the onsets by as much."]}, "run_times": {"this_property": ["HSE06 single point (10 atoms, 4×4×4 k-mesh): 12 s on 16 vCPUs (AMD EPYC).", "r²SCAN single point with independent-particle optics, 2 runs (10 atoms, 5×5×5 k-mesh): 9 s (1 k-point for the optics, 35 empty bands) and 68 s (51 empty bands) on 4 vCPUs (AMD EPYC).", "Together these used 8.3 vCPU-minutes."]}}